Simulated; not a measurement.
{"formula": "KNbO3", "space_group": "Pm-3m", "property": "band gap", "method": {"name": "HSE06, without phonons or spin–orbit coupling, but for the values that name the coupling", "program": "dft", "known_error": "In our tests on 25 oxides of early transition metals to which it gave 2 to 4 eV, HSE06 missed the measured gap, mostly an edge of absorption, by 0.4 eV on average, and was usually too wide."}, "notes": ["The remaining notes are on the crystal's structure and ground state.", "A measured crystal that otherwise matches it is reported with a distortion to a lower symmetry, which the calculated one lacks."], "structure": {"cell": {"a": 3.996}, "sites": [["K", "1a", 0, 0, 0], ["Nb", "1b", 0.5, 0.5, 0.5], ["O", "3c", 0, 0.5, 0.5]], "relaxed_in": "r²SCAN", "starting_structure": "a calculated one from the Materials Project"}, "values": {"band_gap_eV": 2.83, "gap_type": "indirect", "valence_top_at": "R", "conduction_bottom_at": "Γ", "least_direct_gap_eV": 3.53, "least_direct_gap_at": "Γ", "band_gap_with_spin_orbit_eV": 2.79}, "ground_state": {"method": "r²SCAN", "program": "dft", "energy_above_hull_meV_per_atom": 9, "band_gap_eV": 1.94, "magnetic_order": "none"}, "notes_on_the_results": {"notes": ["The gap with spin–orbit coupling is HSE06's, less the 0.04 eV that the coupling takes from the gap in r²SCAN on this structure.", "The remaining notes are on the crystal's structure and ground state.", "The crystal lies 9 meV per atom above another structure of this formula, a measured one (COD 2310011) in space group Amm2."]}, "run_times": {"this_property": ["HSE06 single point (5 atoms, 128 k-points): 4 s on 16 vCPUs (AMD EPYC).", "r²SCAN+SOC single point with band energies (5 atoms, 128 k-points, with a search for the band edges over many further k-points): 7 s on 4 vCPUs (AMD EPYC).", "Together these used 92 vCPU-seconds.", "Of these, the runs added for a study of the band edges with spin–orbit coupling (methods run: r²SCAN+SOC) used 28 vCPU-seconds.", "A calculation may also rest on runs that weren't added for it."]}}